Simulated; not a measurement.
{"material": "amorphous SiO₂/largely crystalline HfO₂ with an oxide layer of 50% Be and 50% Zr", "family": "dipole layers between amorphous silica and largely crystalline hafnia", "design": {"dopant": "Zr", "codopant": "Be", "share": 50}, "added_cations_1e14_per_cm2": {"Be": 3.63, "Zr": 3.63}, "method": "Learned potentials made this structure. NEP89 quenched the two films, and PET-MAD relaxed them, and then, with every mass set to 25 u, melted the middle of the stack at 5000 K, held it at 3200 K for 4.5 ps, cooled it to 1400 K in 9 ps and then to 100 K, and relaxed it. r²SCAN at 500 eV (PAW, Γ point, dipole correction) then relaxed it for up to 12 steps, towards 0.12 eV/Å. Atoms tagged 0 stayed where the potentials put them, and those tagged 2 moved as one body. The undoped stacks' and crystalline oxides' values were calculated beforehand in the DFT code, with the same PAW files. A threshold shift is the vacuum step of a blank, which is the same stack with a layer of HfO₂, less this stack's.", "check_against_measurements": "This method missed its check: for six elements, differences between mean shifts were 0.32 V off, where 0.25 was allowed and predicting no change gives 0.44. That supports a large change's direction, and not its size. The other quantities are unchecked. No measured shift was compared for Be. No measured shift was compared for Zr.", "limits": "There is no silicon channel, gate metal or fixed charge, and the layer was put at the interface by hand. The potentials have no explicit long-range electrostatics. PET-MAD's energies favour large dipoles more than r²SCAN's do, so it probably exaggerates differences between layers. The slab's free faces can set its gap. The melt's height is fixed by an assumed volume for each oxide, which the added thickness mostly repeats.", "note": "This is one small glass. Its step scatters from glass to glass by 0.6 to 1.2 V, depending on the layer, so only the mean of many is a prediction. A state's shares are as the DFT code divides it among the atoms, and another division would give other shares.", "zero_of_the_shifts": "The blank only adds HfO₂ to HfO₂, which should shift nothing, yet its vacuum step lies 0.26 ± 0.05 V from that of the stack with no layer, for an unknown cause. So the zero of these shifts is unsure by about that much, and those from the blank were mostly more negative than the measured ones.", "threshold_shift_of_all_cells_V": {"mean": 0.034, "standard_error": 0.067, "cells": 128, "mean_from_the_stack_with_no_layer": 0.299}, "r2SCAN": {"vacuum_step_hafnia_less_silica_eV": -1.278, "slab_gap_eV": 4.426, "highest_filled_state_shares": {"O": 0.95, "Si": 0.0, "Hf": 0.05, "Zr": 0.0, "Be": 0.0}, "lowest_empty_state_shares": {"O": 0.36, "Si": 0.0, "Hf": 0.39, "Zr": 0.25, "Be": 0.0}, "threshold_shift_V": -0.551, "largest_force_left_eV_per_angstrom": 0.182, "dopants": {"Be": {"effective_coordination_number": 3.54, "oxygen_bond_angstrom": 1.599, "share_of_its_oxygens_on_Si": 0.83, "share_of_its_oxygens_on_Hf": 0.33}, "Zr": {"effective_coordination_number": 5.43, "oxygen_bond_angstrom": 2.101, "share_of_its_oxygens_on_Si": 0.33, "share_of_its_oxygens_on_Hf": 0.61}}, "Si_O_Si_bridges": 39, "oxygens_on_one_Si": 19, "O_O_bonds": 0}, "structure_from_the_learned_potentials": {"cell_angstrom": [10.5, 10.5, 28.0], "elements": "O O Si O O Si O O O O Si Si O Si O O Si Si Si O Si O O O Si Si O O O O Si Si O O O O Si O O O O O Si O Si Si O Si O O O O Si O O O O O O O O Si O Si Si Si O O Si O O O O O Hf O O O O O O Hf Hf Hf Hf O Hf Hf O O O O O O O Hf O Hf O O O O O O Hf O Hf Hf O O Hf O Hf O O O O O Hf Hf Hf O O Hf O O O Hf O O O Hf Hf O O Hf O O O O Hf Hf O O O Zr Zr O Be O O Be Zr O O Be O O Be Zr O O O O", "tags": "10011100110111100111001010010100011010000001010000110001011001111111010121122121211112211111222221211221122211222122111111112222111221221211222211111111111111111111", "positions_angstrom": [[8.614, 5.701, 11.221], [4.109, 6.675, 7.272], [1.584, 4.051, 7.795], [10.456, 9.507, 9.798], [6.808, 3.839, 10.744], [2.848, 3.536, 10.43], [2.352, 7.379, 5.519], [8.678, 5.124, 7.412], [4.884, 0.288, 10.378], [8.989, 3.568, 9.523], [1.629, 8.667, 6.239], [8.418, 4.121, 10.924], [1.658, 8.24, 13.187], [1.415, 8.904, 9.424], [8.722, 8.569, 11.638], [1.655, 8.47, 7.865], [7.398, 9.168, 8.328], [9.543, 9.322, 14.602], [9.102, 9.79, 10.679], [4.271, 4.297, 10.335], [3.836, 0.393, 6.097], [2.869, 3.189, 7.327], [2.306, 4.027, 14.57], [0.127, 3.354, 7.631], [4.978, 6.35, 12.574], [7.943, 5.652, 6.048], [7.91, 9.407, 5.228], [1.695, 7.674, 10.474], [6.96, 10.434, 7.408], [3.465, 6.686, 12.158], [5.672, 6.67, 7.692], [6.789, 10.482, 5.787], [5.194, 10.15, 5.547], [3.042, 2.036, 9.867], [4.473, 1.742, 12.579], [5.534, 3.272, 6.453], [1.931, 7.152, 11.983], [0.074, 8.82, 5.751], [6.182, 8.06, 8.387], [6.534, 6.389, 6.36], [7.602, 4.289, 5.176], [2.514, 9.981, 5.845], [3.943, 3.288, 6.098], [2.533, 10.034, 9.669], [9.007, 8.393, 5.954], [2.654, 0.892, 15.557], [3.984, 0.674, 7.702], [2.973, 6.073, 6.266], [8.116, 2.613, 7.079], [3.692, 1.853, 5.343], [10.052, 0.062, 13.662], [1.792, 4.259, 9.426], [9.042, 3.619, 7.926], [3.614, 4.779, 5.443], [7.008, 1.477, 5.143], [5.878, 6.199, 11.204], [8.846, 6.849, 5.401], [8.261, 4.637, 16.78], [8.034, 9.621, 15.055], [8.65, 8.45, 7.552], [5.913, 5.393, 8.66], [3.653, 0.643, 9.328], [9.177, 0.766, 11.357], [9.407, 1.64, 12.711], [4.894, 0.292, 12.022], [5.731, 4.906, 10.19], [0.839, 6.063, 12.535], [2.467, 3.647, 12.022], [7.038, 2.917, 5.913], [7.823, 9.835, 9.692], [1.665, 5.462, 7.017], [4.003, 9.506, 12.618], [0.346, 5.974, 22.851], [0.146, 9.331, 15.78], [3.864, 3.334, 13.603], [7.986, 7.715, 20.842], [5.266, 0.72, 21.037], [4.825, 4.45, 16.665], [8.031, 2.463, 22.797], [3.946, 9.448, 19.077], [0.341, 2.474, 22.856], [5.137, 9.291, 17.18], [2.65, 7.701, 18.764], [7.99, 6.998, 12.588], [5.062, 6.091, 17.629], [0.339, 9.476, 22.857], [6.739, 4.214, 22.424], [7.705, 7.706, 18.687], [9.075, 9.546, 19.118], [5.276, 9.567, 15.114], [3.788, 7.657, 17.097], [6.569, 2.703, 18.507], [7.987, 4.212, 20.839], [8.031, 9.46, 22.802], [5.266, 4.22, 21.034], [1.488, 7.725, 22.428], [0.016, 0.722, 21.04], [2.518, 0.535, 18.783], [2.736, 7.731, 20.841], [3.768, 2.122, 18.66], [9.055, 7.667, 17.236], [7.986, 0.711, 20.844], [5.266, 7.723, 21.036], [9.098, 2.49, 19.093], [5.039, 2.558, 17.133], [0.014, 7.724, 21.041], [4.151, 2.47, 21.323], [6.737, 7.715, 22.427], [6.012, 0.687, 16.968], [8.611, 1.208, 16.857], [1.486, 0.724, 22.431], [8.036, 5.959, 22.797], [9.402, 2.469, 21.325], [6.632, 9.514, 18.687], [5.59, 2.468, 22.851], [2.782, 9.476, 22.801], [6.314, 2.662, 15.319], [9.904, 3.437, 15.13], [7.974, 4.27, 18.777], [10.479, 9.118, 17.737], [10.301, 2.349, 17.036], [6.229, 10.341, 12.88], [3.835, 6.086, 19.198], [7.636, 0.854, 18.569], [2.737, 4.222, 20.838], [2.787, 5.975, 22.792], [2.784, 2.478, 22.8], [9.404, 5.968, 21.325], [3.821, 2.01, 15.375], [1.005, 7.216, 17.74], [0.386, 4.143, 17.635], [9.4, 9.471, 21.328], [6.735, 0.715, 22.428], [6.603, 5.843, 18.902], [5.593, 5.968, 22.848], [4.154, 5.971, 21.319], [9.164, 5.929, 19.159], [0.016, 4.219, 21.04], [1.427, 9.283, 19.123], [0.462, 2.11, 13.107], [1.491, 4.222, 22.426], [4.149, 9.472, 21.327], [5.589, 9.468, 22.855], [2.737, 0.729, 20.844], [8.155, 1.801, 13.791], [6.759, 0.605, 14.882], [7.948, 3.789, 14.873], [7.907, 5.448, 13.878], [0.407, 7.046, 13.89], [3.126, 10.487, 16.818], [0.706, 0.865, 18.037], [0.809, 0.935, 14.115], [0.687, 4.198, 13.623], [9.51, 7.821, 13.906], [1.173, 1.581, 15.643], [5.369, 9.057, 13.607], [9.142, 3.309, 12.135], [4.972, 4.954, 13.388], [2.635, 9.431, 13.327], [10.205, 5.836, 16.918], [2.273, 0.159, 14.149], [6.31, 7.62, 17.111], [5.898, 7.544, 13.243], [0.377, 5.944, 15.015]]}, "structure_after_r2SCAN": {"cell_angstrom": [10.5, 10.5, 28.0], "elements": "O O Si O O Si O O O O Si Si O Si O O Si Si Si O Si O O O Si Si O O O O Si Si O O O O Si O O O O O Si O Si Si O Si O O O O Si O O O O O O O O Si O Si Si Si O O Si O O O O O Hf O O O O O O Hf Hf Hf Hf O Hf Hf O O O O O O O Hf O Hf O O O O O O Hf O Hf Hf O O Hf O Hf O O O O O Hf Hf Hf O O Hf O O O Hf O O O Hf Hf O O Hf O O O O Hf Hf O O O Zr Zr O Be O O Be Zr O O Be O O Be Zr O O O O", "tags": "10011100110111100111001010010100011010000001010000110001011001111111010121122121211112211111222221211221122211222122111111112222111221221211222211111111111111111111", "positions_angstrom": [[8.628, 5.626, 11.129], [4.109, 6.675, 7.272], [1.584, 4.051, 7.795], [10.47, 9.443, 9.802], [6.788, 3.737, 10.655], [2.823, 3.51, 10.426], [2.352, 7.379, 5.519], [8.678, 5.124, 7.412], [4.912, 0.352, 10.294], [9.018, 3.493, 9.519], [1.629, 8.667, 6.239], [8.378, 4.053, 10.876], [1.744, 8.08, 13.042], [1.437, 8.88, 9.41], [8.672, 8.581, 11.614], [1.655, 8.47, 7.865], [7.398, 9.168, 8.328], [9.564, 9.133, 14.27], [9.103, 9.762, 10.632], [4.268, 4.229, 10.281], [3.836, 0.393, 6.097], [2.869, 3.189, 7.327], [2.475, 3.802, 14.561], [0.127, 3.354, 7.631], [5.024, 6.28, 12.509], [7.943, 5.652, 6.048], [7.91, 9.407, 5.228], [1.745, 7.59, 10.351], [6.96, 10.434, 7.408], [3.549, 6.584, 11.979], [5.672, 6.67, 7.692], [6.789, 10.482, 5.787], [5.194, 10.15, 5.547], [2.962, 2.011, 9.838], [4.385, 1.721, 12.527], [5.534, 3.272, 6.453], [2.009, 7.011, 11.823], [0.074, 8.82, 5.751], [6.182, 8.06, 8.387], [6.534, 6.389, 6.36], [7.602, 4.289, 5.176], [2.514, 9.981, 5.845], [3.943, 3.288, 6.098], [2.546, 10.008, 9.69], [9.007, 8.393, 5.954], [2.51, 0.639, 15.354], [3.984, 0.674, 7.702], [2.973, 6.073, 6.266], [8.116, 2.613, 7.079], [3.692, 1.853, 5.343], [10.104, -0.123, 13.36], [1.794, 4.271, 9.412], [9.042, 3.619, 7.926], [3.614, 4.779, 5.443], [7.008, 1.477, 5.143], [5.965, 6.09, 11.176], [8.846, 6.849, 5.401], [8.075, 4.187, 16.463], [8.015, 9.337, 14.641], [8.65, 8.45, 7.552], [5.913, 5.393, 8.66], [3.626, 0.648, 9.308], [9.161, 0.787, 11.181], [9.401, 1.552, 12.571], [4.886, 0.312, 11.93], [5.719, 4.828, 10.146], [0.93, 5.911, 12.341], [2.441, 3.64, 11.982], [7.038, 2.917, 5.913], [7.807, 9.825, 9.683], [1.665, 5.462, 7.017], [4.04, 9.453, 12.429], [0.089, 5.6, 22.5], [0.064, 9.165, 15.542], [4.22, 3.178, 13.878], [7.729, 7.342, 20.491], [5.009, 0.346, 20.686], [4.626, 4.063, 16.291], [7.773, 2.09, 22.445], [3.721, 9.084, 18.766], [0.084, 2.101, 22.505], [4.936, 8.982, 16.883], [2.436, 7.337, 18.411], [7.978, 6.931, 12.467], [4.826, 5.762, 17.21], [0.082, 9.103, 22.506], [6.481, 3.841, 22.073], [7.486, 7.308, 18.308], [8.85, 9.169, 18.749], [5.252, 9.422, 14.913], [3.58, 7.356, 16.739], [6.357, 2.378, 18.357], [7.729, 3.839, 20.487], [7.773, 9.087, 22.451], [5.008, 3.846, 20.683], [1.231, 7.352, 22.077], [-0.242, 0.348, 20.689], [2.253, 0.166, 18.48], [2.479, 7.358, 20.49], [3.54, 1.799, 18.533], [8.85, 7.24, 16.844], [7.729, 0.338, 20.493], [5.008, 7.349, 20.685], [8.882, 2.124, 18.736], [4.8, 2.249, 17.091], [-0.244, 7.351, 20.69], [3.893, 2.097, 20.972], [6.48, 7.342, 22.076], [5.813, 0.473, 16.792], [8.329, 0.909, 16.49], [1.229, 0.351, 22.08], [7.778, 5.586, 22.446], [9.144, 2.096, 20.974], [6.425, 9.154, 18.339], [5.332, 2.094, 22.5], [2.524, 9.103, 22.45], [6.133, 2.524, 14.788], [9.891, 3.442, 14.944], [7.76, 3.936, 18.443], [10.25, 8.647, 17.396], [10.083, 2.073, 16.757], [6.223, 10.36, 12.763], [3.639, 5.729, 18.808], [7.423, 0.508, 18.283], [2.48, 3.849, 20.487], [2.53, 5.601, 22.441], [2.527, 2.104, 22.448], [9.146, 5.595, 20.974], [3.74, 1.678, 15.362], [0.785, 6.805, 17.437], [0.203, 3.813, 17.437], [9.142, 9.098, 20.977], [6.478, 0.341, 22.077], [6.357, 5.47, 18.482], [5.336, 5.595, 22.497], [3.896, 5.598, 20.968], [8.901, 5.598, 18.83], [-0.242, 3.846, 20.689], [1.197, 8.927, 18.757], [0.446, 2.022, 12.908], [1.234, 3.849, 22.075], [3.892, 9.098, 20.975], [5.331, 9.094, 22.503], [2.479, 0.355, 20.493], [8.261, 1.57, 13.752], [6.812, 0.417, 14.807], [7.913, 3.619, 14.441], [7.91, 5.439, 13.792], [0.521, 6.861, 13.678], [2.914, 10.132, 16.558], [0.498, 0.644, 17.78], [0.807, 0.788, 13.822], [0.966, 4.056, 13.47], [9.635, 7.608, 13.661], [1.051, 1.365, 15.401], [5.387, 9.013, 13.39], [8.934, 3.233, 12.176], [5.034, 4.94, 13.39], [2.669, 9.306, 13.098], [10.04, 5.39, 16.491], [2.24, 0.028, 13.883], [6.093, 7.288, 16.75], [5.917, 7.517, 13.116], [0.562, 5.773, 14.794]]}, "run_times": ["melt and quench of 2 cells with the learned potential PET-MAD, 64 runs (164 atoms): 2,131 to 5,766 s each on 4 vCPUs (AMD EPYC, Intel Xeon).", "r²SCAN relaxation, 128 runs (164 atoms): 101 to 643 s each on 16 vCPUs (AMD EPYC, Intel Xeon).", "HSE06 single point, 4 runs (164 atoms): 531 to 794 s each on 16 vCPUs (AMD EPYC, Intel Xeon)."]}